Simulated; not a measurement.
{"formula": "ZrS3", "space_group": "P2_1/m", "property": "the optical frequencies, with the atoms that move in each", "method": {"name": "lattice dynamics at Γ, starting from the crystal as relaxed in PBE0", "program": "our DFT code", "run_in": "PBE0", "as_run": ["Our DFT code calculated the vibrations at Γ by perturbation theory in PBE0, for the relaxed crystal. The force constants come from a coarser k-mesh than usual, and are corrected by the change that r²SCAN shows between the two."], "in_general": "The harmonic frequencies at the zone centre of the primitive cell are calculated in the ground state's own method and magnetic order, for a metal or an insulator. They leave out the longitudinal shift, anharmonicity and the rest of the zone, so they can't show that a crystal is stable. Against 15 or more crystals' measurements, r²SCAN's and HSE06's highest frequency was typically 2 or 3% off, more if soft. Our DFT code gives the force constants, or VASP the forces on displaced atoms, from which our own scripts take them. The scripts impose the crystal's symmetry and the acoustic sum rule, and find the modes."}, "notes": ["Our DFT code calculated the vibrations at Γ by perturbation theory in PBE0, for the relaxed crystal. The force constants come from a coarser k-mesh than usual, and are corrected by the change that r²SCAN shows between the two."], "values": {"lowest_optical_vibration_at_Γ_in_cm⁻¹": 73, "highest_vibration_at_Γ_without_the_longitudinal_shift_in_cm⁻¹": 561}, "structure": {"cell": {"a": 5.172, "b": 3.633, "c": 9.701, "beta": 96.67}, "sites": [["Zr", "2e", 0.2189, 0.25, 0.3572], ["S", "2e", 0.0149, 0.25, 0.8049], ["S", "2e", 0.617, 0.25, 0.8043], ["S", "2e", 0.7392, 0.25, 0.45]], "relaxed_in": "PBE0", "starting_structure": "a calculated one from the Materials Project"}, "notes_on_the_results": {"notes": ["Optical vibrations at Γ in cm⁻¹, each with the element that has the largest share of its kinetic energy: 73 (81% S), 92 (52% Zr), 92 (91% S), 113 (51% Zr), 138 (53% S), 142 (100% S), 146 (100% S), 220 (98% S), 235 (99% S), 235 (100% S), 239 (53% S), 248 (51% S), 279 (78% S), 282 (80% S), 286 (74% S), 299 (59% S), 314 (92% S), 323 (74% S), 359 (69% S), 559 (99% S), 561 (99% S). In a polar crystal these are the transverse frequencies.", "Each element's frequency in cm⁻¹, if one of its atoms moved in every primitive cell, all in step, with the other atoms held, as a root mean square over sites and directions: Zr 205 and S 280. That leaves out the forces between an atom and its own copies, the nearest 3.6 Å away, so an atom that moved alone could be far faster. The root mean square of all the frequencies at Γ, with the three acoustic ones as zero, is 263 cm⁻¹."]}, "run_times": {"this_calculation": ["Our DFT code, PBE0 DFPT Γ-point phonons with their ground state (8 atoms, 40 k-points): 8.3 min on 16 vCPUs (AMD EPYC).", "Our DFT code, r²SCAN DFPT Γ-point phonons with their ground state, 2 runs (8 atoms): 7 s (40 k-points) and 18 s (140 k-points) on 16 vCPUs.", "Together these used 2.3 vCPU-hours."]}}